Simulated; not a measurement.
{"formula": "NiPd2Zn", "space_group": "I4/mmm", "property": "plasma frequency and Fermi velocity", "method": {"name": "r²SCAN", "program": "The DFT code and BoltzTraP2 26.3.1", "known_error": "In our tests on 28 metals, its plasma frequencies missed the measured ones by 13% in the median and were mostly too high, most of all in the magnets Fe and FeSn, at 1.7 and 2.6 times the measured."}, "notes": ["BoltzTraP2 interpolated the bands from 330 irreducible k-points. The sums over the Fermi surface are at 300 K, without spin–orbit coupling. The plasma frequency is Drude's, unscreened. All electrons are taken to have one mean free path λ, which isn't calculated. Correlations that make electrons heavier are left out.", "These are the figures of the magnetic order that is given, and can change much with that order.", "The remaining notes are on the crystal's structure and ground state.", "A non-collinear magnetic order, of which none was calculated, may be lower.", "r²SCAN can give a metal moments that are too large, or that the real one lacks, and can choose the wrong order."], "caution": "The crystal's structure or ground state is in some doubt; see the notes after the results.", "structure": {"cell": {"a": 3.997, "c": 6.725}, "sites": [["Ni", "2a", 0, 0, 0], ["Pd", "4d", 0, 0.5, 0.25], ["Zn", "2b", 0, 0, 0.5]], "relaxed_in": "r²SCAN", "starting_structure": "a calculated one from the Alexandria database"}, "values": {"plasma_frequency_eV": 5.47, "rms_fermi_velocity_1e5_m_per_s": 3.96, "resistivity_times_mean_free_path_1e-16_ohm_m2": 10.3, "lowest_plasma_frequency_eV": 5.16, "highest_plasma_frequency_eV": 6.04, "resistivity_times_mean_free_path_along_best_axis_1e-16_ohm_m2": 10.2, "resistivity_times_mean_free_path_along_worst_axis_1e-16_ohm_m2": 10.4, "spin_polarisation_of_current_percent": 63}, "ground_state": {"method": "r²SCAN", "program": "dft", "energy_above_hull_meV_per_atom": 77, "magnetic_order": "ferromagnetic", "kind_of_order_is_decided_in_this_method": false}, "notes_on_the_results": {"notes": ["The plasma frequency is 5.16 eV in the ab plane and 6.04 along c, with a root mean square of 5.47.", "The resistivity times λ is 10.2 × 10⁻¹⁶ Ω m² in the ab plane and 10.4 along c, with a harmonic mean of 10.3.", "The mean plasma frequency is 4.94 eV for the majority spin and 2.34 eV for the minority spin, which add in squares. In these sums the two spins have 0.12 and 0.86 states per eV and atom, with root-mean-square velocities of 10.3 and 1.81 × 10⁵ m/s. With one relaxation time, the current's spin polarisation is 63%, in favour of the majority spin.", "The remaining notes are on the crystal's structure and ground state.", "The magnetic order is undecided, since the lowest states are too close to rank with confidence."]}, "run_times": {"this_property": ["r²SCAN single point with band energies, 3 runs (4 atoms, 4,608 k-points, spin-polarised): from 8 s (bands at 163 k-points) to 30 s (bands at 330 k-points) on 16 vCPUs, summing to 46 s.", "BoltzTraP2, band interpolation and Boltzmann transport, 2 runs (4 atoms, 9 bands): 13 s (163 irreducible k-points) and 15 s (330 irreducible k-points) on 4 vCPUs (AMD EPYC).", "Together these used 14 vCPU-minutes."]}}